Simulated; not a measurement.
{"series": "dissociative adsorption, as the reaction changes (crystal: 4H-SiC; face: (000-1) with bilayer steps; cover of the other sites: H; at an atom of a step's edge and a top atom bonded to it (bare Si and bare C))", "what_changes": "the reaction", "about": "These values are gathered from the members' own records, and the series may have further members that aren't given here. A pair of members is compared in the methods that have both. The methods disagree on it if two put it in opposite orders, each by more than any stated margin, and it's otherwise too close to tell if one is within that margin. Signs are counted likewise. A percentage is null where the mean size is within the margin. Agreement between methods doesn't show that they're right.", "quantities": [{"quantity": "the barrier from the lowest earlier minimum on the surface to the saddle, in eV", "methods_and_checks": [{"for": ["Al(CH₃)₃(g) → Al(CH₃)₂* + CH₃*", "B(CH₃)₃(g) → B(CH₃)₂* + CH₃*", "BH₃(g) → BH₂* + H*", "C₃H₈(g) → CH(CH₃)₂* + H*", "GeH₄(g) → GeH₃* + H*", "H₂O(g) → OH* + H*", "NH₃(g) → NH₂* + H*", "PH₃(g) → PH₂* + H*", "SiCl₃CH₃(g) → SiCl₂CH₃* + Cl*", "SiCl₄(g) → SiCl₃* + Cl*", "SiF₄(g) → SiF₃* + F*", "SiHCl₃(g) → SiCl₃* + H*", "SiHCl₃(g) → SiHCl₂* + Cl*", "SiH₂Cl₂(g) → SiHCl₂* + H*", "SiH₂Cl₂(g) → SiH₂Cl* + Cl*", "SiH₃CH₃(g) → SiH₂CH₃* + H*", "SiH₃Cl(g) → SiH₃* + Cl*", "SiH₄(g) → SiH₃* + H*", "Si₂H₆(g) → SiH₃* + SiH₃*"], "about": "Plane-wave PAW DFT on slabs in the DFT code, with no zero-point terms. A learned potential proposed the structures, r²SCAN+rVV10 converged them, and any other method is a single point on those. This sort of step missed our check against measurements. Against 3 measured activation energies of hydrides' and HCl's sticking on Si(001) and Ge(001), with zero-point terms added and the lowest of our mechanisms for each, r²SCAN+rVV10 was off by 0.33 eV on average (98% of their mean size), and too low in each. On the same structures the error was 0.26 eV (77%) in HSE06-D3(BJ), 0.21 eV (62%) in rev-vdW-DF2, 0.19 eV (57%) in RPBE. An apparent activation energy of sticking is only a rough measure of the saddle's energy from the gas. RPBE has no dispersion term, so can put a state that dispersion binds, as it does a large adsorbed molecule, far too high. The methods' agreement is therefore also counted without it."}, {"for": ["AlCl₃(g) → AlCl₂* + Cl*", "CH₃Cl(g) → CH₃* + Cl*"], "about": "Plane-wave PAW DFT on slabs in the DFT code, with no zero-point terms. A learned potential proposed the structures, r²SCAN+rVV10 converged them, and any other method is a single point on those. This sort of step missed our check against measurements. Against 3 measured activation energies of hydrides' and HCl's sticking on Si(001) and Ge(001), with zero-point terms added and the lowest of our mechanisms for each, r²SCAN+rVV10 was off by 0.33 eV on average (98% of their mean size), and too low in each. On the same structures the error was 0.26 eV (77%) in HSE06-D3(BJ), 0.21 eV (62%) in rev-vdW-DF2, 0.19 eV (57%) in RPBE. An apparent activation energy of sticking is only a rough measure of the saddle's energy from the gas. RPBE has no dispersion term, so can put a state that dispersion binds, as it does a large adsorbed molecule, far too high. The methods' agreement is therefore also counted without it. A value “on a cluster” is a hybrid's on the slab, corrected to the named method on a cluster that is cut from it, and so isn't independent of that hybrid's."}], "members": [{"member": "Al(CH₃)₃(g) → Al(CH₃)₂* + CH₃*", "note": "A path with no barrier was found."}, {"member": "AlCl₃(g) → AlCl₂* + Cl*", "note": "Its own record says why its value may be off, so it's left out here."}, {"member": "B(CH₃)₃(g) → B(CH₃)₂* + CH₃*", "note": "A path with no barrier was found."}, {"member": "BH₃(g) → BH₂* + H*", "r²SCAN+rVV10": 0.07, "HSE06-D3(BJ)": 0.06, "rev-vdW-DF2": 0.08, "RPBE": 0.06, "ωB97M-V": 0.05}, {"member": "CH₃Cl(g) → CH₃* + Cl*", "r²SCAN+rVV10": 0.81, "HSE06-D3(BJ)": 1.07, "rev-vdW-DF2": 0.78, "RPBE": 0.82}, {"member": "C₃H₈(g) → CH(CH₃)₂* + H*", "r²SCAN+rVV10": 1.54, "HSE06-D3(BJ)": 1.55, "rev-vdW-DF2": 1.53, "RPBE": 1.76, "ωB97M-V": 1.73}, {"member": "GeH₄(g) → GeH₃* + H*", "r²SCAN+rVV10": 0.35, "HSE06-D3(BJ)": 0.3, "rev-vdW-DF2": 0.35, "RPBE": 0.33, "ωB97M-V": 0.39}, {"member": "H₂O(g) → OH* + H*", "r²SCAN+rVV10": 0.14, "HSE06-D3(BJ)": 0.15, "rev-vdW-DF2": 0.1, "RPBE": 0.06, "ωB97M-V": 0.2}, {"member": "NH₃(g) → NH₂* + H*", "r²SCAN+rVV10": 0.55, "HSE06-D3(BJ)": 0.57, "rev-vdW-DF2": 0.51, "RPBE": 0.49, "ωB97M-V": 0.66}, {"member": "PH₃(g) → PH₂* + H*", "r²SCAN+rVV10": 0.61, "HSE06-D3(BJ)": 0.63, "rev-vdW-DF2": 0.56, "RPBE": 0.55, "ωB97M-V": 0.77}, {"member": "SiCl₃CH₃(g) → SiCl₂CH₃* + Cl*", "r²SCAN+rVV10": 0.19, "HSE06-D3(BJ)": 0.12, "rev-vdW-DF2": 0.18, "RPBE": 0.46, "ωB97M-V": 0.15}, {"member": "SiCl₄(g) → SiCl₃* + Cl*", "r²SCAN+rVV10": 0.14, "HSE06-D3(BJ)": 0.07, "rev-vdW-DF2": 0.11, "RPBE": 0.37, "ωB97M-V": 0.11}, {"member": "SiF₄(g) → SiF₃* + F*", "note": "A path with no barrier was found."}, {"member": "SiHCl₃(g) → SiCl₃* + H*", "r²SCAN+rVV10": 0.25, "HSE06-D3(BJ)": 0.22, "rev-vdW-DF2": 0.22, "RPBE": 0.22, "ωB97M-V": 0.3}, {"member": "SiHCl₃(g) → SiHCl₂* + Cl*", "r²SCAN+rVV10": 0.01, "HSE06-D3(BJ)": -0.02, "rev-vdW-DF2": 0.01, "RPBE": 0.11, "ωB97M-V": 0.0}, {"member": "SiH₂Cl₂(g) → SiHCl₂* + H*", "note": "A path with no barrier was found."}, {"member": "SiH₂Cl₂(g) → SiH₂Cl* + Cl*", "note": "A path with no barrier was found."}, {"member": "SiH₃CH₃(g) → SiH₂CH₃* + H*", "r²SCAN+rVV10": 0.23, "HSE06-D3(BJ)": 0.19, "rev-vdW-DF2": 0.26, "RPBE": 0.18, "ωB97M-V": 0.26}, {"member": "SiH₃Cl(g) → SiH₃* + Cl*", "note": "A path with no barrier was found."}, {"member": "SiH₄(g) → SiH₃* + H*", "r²SCAN+rVV10": 0.17, "HSE06-D3(BJ)": 0.12, "rev-vdW-DF2": 0.22, "RPBE": 0.19, "ωB97M-V": 0.2}, {"member": "Si₂H₆(g) → SiH₃* + SiH₃*", "note": "Its own record lists a doubt. Its reaction energy is for the product in which SiH₃ goes to the Si atom and SiH₃ to the C atom, and its other values are for a path on which SiH₃ goes to the C atom and SiH₃ to the Si atom.", "r²SCAN+rVV10": 0.04, "HSE06-D3(BJ)": 0.01, "rev-vdW-DF2": 0.02, "RPBE": 0.07, "ωB97M-V": 0.02}], "agreement": {"margin": 0.03, "all methods but RPBE": {"on_each_member's_sign": {"agree": 12, "disagree": 0, "too_close_to_tell": 2}, "on_each_pair's_order": {"agree": 80, "disagree": 2, "too_close_to_tell": 9}}, "all methods": {"on_each_member's_sign": {"agree": 12, "disagree": 0, "too_close_to_tell": 2}, "on_each_pair's_order": {"agree": 69, "disagree": 13, "too_close_to_tell": 9}}, "HSE06-D3(BJ) against r²SCAN+rVV10": {"on_each_member's_sign": {"agree": 12, "disagree": 0, "too_close_to_tell": 2}, "on_each_pair's_order": {"agree": 82, "disagree": 0, "too_close_to_tell": 9}, "mean_difference": -0.00429, "mean_absolute_difference_as_percent_of_the_mean_size": 13.7, "mean_absolute_difference_in_changes_between_members_as_percent_of_their_mean_size": 17.7}, "rev-vdW-DF2 against r²SCAN+rVV10": {"on_each_member's_sign": {"agree": 12, "disagree": 0, "too_close_to_tell": 2}, "on_each_pair's_order": {"agree": 81, "disagree": 0, "too_close_to_tell": 10}, "mean_difference": -0.0121, "mean_absolute_difference_as_percent_of_the_mean_size": 6.9, "mean_absolute_difference_in_changes_between_members_as_percent_of_their_mean_size": 7.9}, "ωB97M-V against r²SCAN+rVV10": {"on_each_member's_sign": {"agree": 11, "disagree": 0, "too_close_to_tell": 2}, "on_each_pair's_order": {"agree": 70, "disagree": 1, "too_close_to_tell": 7}, "mean_difference": 0.0423, "mean_absolute_difference_as_percent_of_the_mean_size": 18.4, "mean_absolute_difference_in_changes_between_members_as_percent_of_their_mean_size": 21.7}, "RPBE against r²SCAN+rVV10": {"on_each_member's_sign": {"agree": 13, "disagree": 0, "too_close_to_tell": 1}, "on_each_pair's_order": {"agree": 71, "disagree": 8, "too_close_to_tell": 12}, "mean_difference": 0.0407, "mean_absolute_difference_as_percent_of_the_mean_size": 23.3, "mean_absolute_difference_in_changes_between_members_as_percent_of_their_mean_size": 31.4}}}, {"quantity": "the largest rise on the whole way from the reactants to the products, any desorption included, in eV", "methods_and_checks": [{"for": ["Al(CH₃)₃(g) → Al(CH₃)₂* + CH₃*", "B(CH₃)₃(g) → B(CH₃)₂* + CH₃*", "BH₃(g) → BH₂* + H*", "C₃H₈(g) → CH(CH₃)₂* + H*", "GeH₄(g) → GeH₃* + H*", "H₂O(g) → OH* + H*", "NH₃(g) → NH₂* + H*", "PH₃(g) → PH₂* + H*", "SiCl₃CH₃(g) → SiCl₂CH₃* + Cl*", "SiCl₄(g) → SiCl₃* + Cl*", "SiF₄(g) → SiF₃* + F*", "SiHCl₃(g) → SiCl₃* + H*", "SiHCl₃(g) → SiHCl₂* + Cl*", "SiH₂Cl₂(g) → SiHCl₂* + H*", "SiH₂Cl₂(g) → SiH₂Cl* + Cl*", "SiH₃CH₃(g) → SiH₂CH₃* + H*", "SiH₃Cl(g) → SiH₃* + Cl*", "SiH₄(g) → SiH₃* + H*", "Si₂H₆(g) → SiH₃* + SiH₃*"], "about": "Plane-wave PAW DFT on slabs in the DFT code, with no zero-point terms. A learned potential proposed the structures, r²SCAN+rVV10 converged them, and any other method is a single point on those. This sort of step missed our check against measurements. Against 3 measured activation energies of hydrides' and HCl's sticking on Si(001) and Ge(001), with zero-point terms added and the lowest of our mechanisms for each, r²SCAN+rVV10 was off by 0.33 eV on average (98% of their mean size), and too low in each. On the same structures the error was 0.26 eV (77%) in HSE06-D3(BJ), 0.21 eV (62%) in rev-vdW-DF2, 0.19 eV (57%) in RPBE. An apparent activation energy of sticking is only a rough measure of the saddle's energy from the gas. RPBE has no dispersion term, so can put a state that dispersion binds, as it does a large adsorbed molecule, far too high. The methods' agreement is therefore also counted without it."}, {"for": ["AlCl₃(g) → AlCl₂* + Cl*", "CH₃Cl(g) → CH₃* + Cl*"], "about": "Plane-wave PAW DFT on slabs in the DFT code, with no zero-point terms. A learned potential proposed the structures, r²SCAN+rVV10 converged them, and any other method is a single point on those. This sort of step missed our check against measurements. Against 3 measured activation energies of hydrides' and HCl's sticking on Si(001) and Ge(001), with zero-point terms added and the lowest of our mechanisms for each, r²SCAN+rVV10 was off by 0.33 eV on average (98% of their mean size), and too low in each. On the same structures the error was 0.26 eV (77%) in HSE06-D3(BJ), 0.21 eV (62%) in rev-vdW-DF2, 0.19 eV (57%) in RPBE. An apparent activation energy of sticking is only a rough measure of the saddle's energy from the gas. RPBE has no dispersion term, so can put a state that dispersion binds, as it does a large adsorbed molecule, far too high. The methods' agreement is therefore also counted without it. A value “on a cluster” is a hybrid's on the slab, corrected to the named method on a cluster that is cut from it, and so isn't independent of that hybrid's."}], "members": [{"member": "Al(CH₃)₃(g) → Al(CH₃)₂* + CH₃*", "note": "A path with no barrier was found. The rise from the adsorbed complex is unknown."}, {"member": "AlCl₃(g) → AlCl₂* + Cl*", "note": "Its own record says why its value may be off, so it's left out here."}, {"member": "B(CH₃)₃(g) → B(CH₃)₂* + CH₃*", "note": "A path with no barrier was found. The rise from the adsorbed complex is unknown."}, {"member": "BH₃(g) → BH₂* + H*", "r²SCAN+rVV10": 0.07, "HSE06-D3(BJ)": 0.06, "rev-vdW-DF2": 0.08, "RPBE": 0.06, "ωB97M-V": 0.05}, {"member": "CH₃Cl(g) → CH₃* + Cl*", "r²SCAN+rVV10": 0.81, "HSE06-D3(BJ)": 1.07, "rev-vdW-DF2": 0.78, "RPBE": 0.9}, {"member": "C₃H₈(g) → CH(CH₃)₂* + H*", "r²SCAN+rVV10": 1.54, "HSE06-D3(BJ)": 1.55, "rev-vdW-DF2": 1.53, "RPBE": 2.0, "ωB97M-V": 1.73}, {"member": "GeH₄(g) → GeH₃* + H*", "r²SCAN+rVV10": 0.35, "HSE06-D3(BJ)": 0.3, "rev-vdW-DF2": 0.35, "RPBE": 0.51, "ωB97M-V": 0.39}, {"member": "H₂O(g) → OH* + H*", "r²SCAN+rVV10": 0.14, "HSE06-D3(BJ)": 0.15, "rev-vdW-DF2": 0.1, "RPBE": 0.06, "ωB97M-V": 0.2}, {"member": "NH₃(g) → NH₂* + H*", "r²SCAN+rVV10": 0.55, "HSE06-D3(BJ)": 0.57, "rev-vdW-DF2": 0.51, "RPBE": 0.49, "ωB97M-V": 0.66}, {"member": "PH₃(g) → PH₂* + H*", "r²SCAN+rVV10": 0.61, "HSE06-D3(BJ)": 0.63, "rev-vdW-DF2": 0.56, "RPBE": 0.55, "ωB97M-V": 0.77}, {"member": "SiCl₃CH₃(g) → SiCl₂CH₃* + Cl*", "r²SCAN+rVV10": 0.19, "HSE06-D3(BJ)": 0.12, "rev-vdW-DF2": 0.18, "RPBE": 0.62, "ωB97M-V": 0.15}, {"member": "SiCl₄(g) → SiCl₃* + Cl*", "r²SCAN+rVV10": 0.14, "HSE06-D3(BJ)": 0.07, "rev-vdW-DF2": 0.11, "RPBE": 0.61, "ωB97M-V": 0.11}, {"member": "SiF₄(g) → SiF₃* + F*", "note": "No saddle was found.", "r²SCAN+rVV10": 0.0}, {"member": "SiHCl₃(g) → SiCl₃* + H*", "r²SCAN+rVV10": 0.25, "HSE06-D3(BJ)": 0.22, "rev-vdW-DF2": 0.22, "RPBE": 0.44, "ωB97M-V": 0.3}, {"member": "SiHCl₃(g) → SiHCl₂* + Cl*", "r²SCAN+rVV10": 0.01, "HSE06-D3(BJ)": 0.0, "rev-vdW-DF2": 0.01, "RPBE": 0.33, "ωB97M-V": 0.0}, {"member": "SiH₂Cl₂(g) → SiHCl₂* + H*", "note": "A path with no barrier was found. The rise from the adsorbed complex is unknown."}, {"member": "SiH₂Cl₂(g) → SiH₂Cl* + Cl*", "note": "A path with no barrier was found. The rise from the adsorbed complex is unknown."}, {"member": "SiH₃CH₃(g) → SiH₂CH₃* + H*", "r²SCAN+rVV10": 0.23, "HSE06-D3(BJ)": 0.19, "rev-vdW-DF2": 0.26, "RPBE": 0.38, "ωB97M-V": 0.26}, {"member": "SiH₃Cl(g) → SiH₃* + Cl*", "note": "A path with no barrier was found. The rise from the adsorbed complex is unknown."}, {"member": "SiH₄(g) → SiH₃* + H*", "r²SCAN+rVV10": 0.17, "HSE06-D3(BJ)": 0.12, "rev-vdW-DF2": 0.22, "RPBE": 0.37, "ωB97M-V": 0.2}, {"member": "Si₂H₆(g) → SiH₃* + SiH₃*", "note": "Its own record lists a doubt. Its reaction energy is for the product in which SiH₃ goes to the Si atom and SiH₃ to the C atom, and its other values are for a path on which SiH₃ goes to the C atom and SiH₃ to the Si atom.", "r²SCAN+rVV10": 0.04, "HSE06-D3(BJ)": 0.01, "rev-vdW-DF2": 0.02, "RPBE": 0.37, "ωB97M-V": 0.02}], "agreement": {"margin": 0.03, "all methods but RPBE": {"on_each_member's_sign": {"agree": 12, "disagree": 0, "too_close_to_tell": 2}, "on_each_pair's_order": {"agree": 80, "disagree": 2, "too_close_to_tell": 9}}, "all methods": {"on_each_member's_sign": {"agree": 12, "disagree": 0, "too_close_to_tell": 2}, "on_each_pair's_order": {"agree": 62, "disagree": 19, "too_close_to_tell": 10}}, "HSE06-D3(BJ) against r²SCAN+rVV10": {"on_each_member's_sign": {"agree": 12, "disagree": 0, "too_close_to_tell": 2}, "on_each_pair's_order": {"agree": 82, "disagree": 0, "too_close_to_tell": 9}, "mean_difference": -0.00286, "mean_absolute_difference_as_percent_of_the_mean_size": 13.3, "mean_absolute_difference_in_changes_between_members_as_percent_of_their_mean_size": 17.8}, "rev-vdW-DF2 against r²SCAN+rVV10": {"on_each_member's_sign": {"agree": 12, "disagree": 0, "too_close_to_tell": 2}, "on_each_pair's_order": {"agree": 81, "disagree": 0, "too_close_to_tell": 10}, "mean_difference": -0.0121, "mean_absolute_difference_as_percent_of_the_mean_size": 6.9, "mean_absolute_difference_in_changes_between_members_as_percent_of_their_mean_size": 7.9}, "ωB97M-V against r²SCAN+rVV10": {"on_each_member's_sign": {"agree": 11, "disagree": 0, "too_close_to_tell": 2}, "on_each_pair's_order": {"agree": 70, "disagree": 1, "too_close_to_tell": 7}, "mean_difference": 0.0423, "mean_absolute_difference_as_percent_of_the_mean_size": 18.4, "mean_absolute_difference_in_changes_between_members_as_percent_of_their_mean_size": 21.7}, "RPBE against r²SCAN+rVV10": {"on_each_member's_sign": {"agree": 13, "disagree": 0, "too_close_to_tell": 1}, "on_each_pair's_order": {"agree": 65, "disagree": 13, "too_close_to_tell": 13}, "mean_difference": 0.185, "mean_absolute_difference_as_percent_of_the_mean_size": 59.0, "mean_absolute_difference_in_changes_between_members_as_percent_of_their_mean_size": 56.1}}}, {"quantity": "the saddle's energy from the gas, in eV"}, {"quantity": "the adsorption energy, in eV"}, {"quantity": "the reaction energy, in eV", "methods_and_checks": [{"for": ["Al(CH₃)₃(g) → Al(CH₃)₂* + CH₃*", "B(CH₃)₃(g) → B(CH₃)₂* + CH₃*", "BH₃(g) → BH₂* + H*", "C₃H₈(g) → CH(CH₃)₂* + H*", "GeH₄(g) → GeH₃* + H*", "H₂O(g) → OH* + H*", "NH₃(g) → NH₂* + H*", "PH₃(g) → PH₂* + H*", "SiCl₃CH₃(g) → SiCl₂CH₃* + Cl*", "SiCl₄(g) → SiCl₃* + Cl*", "SiF₄(g) → SiF₃* + F*", "SiHCl₃(g) → SiCl₃* + H*", "SiHCl₃(g) → SiHCl₂* + Cl*", "SiH₂Cl₂(g) → SiHCl₂* + H*", "SiH₂Cl₂(g) → SiH₂Cl* + Cl*", "SiH₃CH₃(g) → SiH₂CH₃* + H*", "SiH₃Cl(g) → SiH₃* + Cl*", "SiH₄(g) → SiH₃* + H*", "Si₂H₆(g) → SiH₃* + SiH₃*"], "about": "Plane-wave PAW DFT on slabs in the DFT code, with no zero-point terms. A learned potential proposed the structures, r²SCAN+rVV10 converged them, and any other method is a single point on those. This sort of step missed our check against measurements. Against 3 measured activation energies of hydrides' and HCl's sticking on Si(001) and Ge(001), with zero-point terms added and the lowest of our mechanisms for each, r²SCAN+rVV10 was off by 0.33 eV on average (98% of their mean size), and too low in each. On the same structures the error was 0.26 eV (77%) in HSE06-D3(BJ), 0.21 eV (62%) in rev-vdW-DF2, 0.19 eV (57%) in RPBE. An apparent activation energy of sticking is only a rough measure of the saddle's energy from the gas. RPBE has no dispersion term, so can put a state that dispersion binds, as it does a large adsorbed molecule, far too high. The methods' agreement is therefore also counted without it."}, {"for": ["AlCl₃(g) → AlCl₂* + Cl*", "CH₃Cl(g) → CH₃* + Cl*"], "about": "Plane-wave PAW DFT on slabs in the DFT code, with no zero-point terms. A learned potential proposed the structures, r²SCAN+rVV10 converged them, and any other method is a single point on those. This sort of step missed our check against measurements. Against 3 measured activation energies of hydrides' and HCl's sticking on Si(001) and Ge(001), with zero-point terms added and the lowest of our mechanisms for each, r²SCAN+rVV10 was off by 0.33 eV on average (98% of their mean size), and too low in each. On the same structures the error was 0.26 eV (77%) in HSE06-D3(BJ), 0.21 eV (62%) in rev-vdW-DF2, 0.19 eV (57%) in RPBE. An apparent activation energy of sticking is only a rough measure of the saddle's energy from the gas. RPBE has no dispersion term, so can put a state that dispersion binds, as it does a large adsorbed molecule, far too high. The methods' agreement is therefore also counted without it. A value “on a cluster” is a hybrid's on the slab, corrected to the named method on a cluster that is cut from it, and so isn't independent of that hybrid's."}], "members": [{"member": "Al(CH₃)₃(g) → Al(CH₃)₂* + CH₃*", "r²SCAN+rVV10": -3.28, "HSE06-D3(BJ)": -3.51, "rev-vdW-DF2": -3.08, "RPBE": -2.02, "ωB97M-V": -3.47}, {"member": "AlCl₃(g) → AlCl₂* + Cl*", "note": "Its own record says why its value may be off, so it's left out here."}, {"member": "B(CH₃)₃(g) → B(CH₃)₂* + CH₃*", "r²SCAN+rVV10": -2.86, "HSE06-D3(BJ)": -3.02, "rev-vdW-DF2": -2.71, "RPBE": -1.59, "ωB97M-V": -3.07}, {"member": "BH₃(g) → BH₂* + H*", "r²SCAN+rVV10": -3.35, "HSE06-D3(BJ)": -3.44, "rev-vdW-DF2": -3.23, "RPBE": -2.72, "ωB97M-V": -3.42}, {"member": "CH₃Cl(g) → CH₃* + Cl*", "r²SCAN+rVV10": -4.08, "HSE06-D3(BJ)": -4.2, "rev-vdW-DF2": -3.88, "RPBE": -3.03, "ωB97M-V on a cluster": -4.22}, {"member": "C₃H₈(g) → CH(CH₃)₂* + H*", "r²SCAN+rVV10": -2.24, "HSE06-D3(BJ)": -2.38, "rev-vdW-DF2": -2.11, "RPBE": -1.13, "ωB97M-V": -2.43}, {"member": "GeH₄(g) → GeH₃* + H*", "r²SCAN+rVV10": -2.89, "HSE06-D3(BJ)": -3.08, "rev-vdW-DF2": -2.74, "RPBE": -2.09, "ωB97M-V": -3.04}, {"member": "H₂O(g) → OH* + H*", "r²SCAN+rVV10": -3.88, "HSE06-D3(BJ)": -3.83, "rev-vdW-DF2": -3.62, "RPBE": -3.1, "ωB97M-V": -3.95}, {"member": "NH₃(g) → NH₂* + H*", "r²SCAN+rVV10": -3.32, "HSE06-D3(BJ)": -3.35, "rev-vdW-DF2": -3.1, "RPBE": -2.53, "ωB97M-V": -3.43}, {"member": "PH₃(g) → PH₂* + H*", "r²SCAN+rVV10": -3.0, "HSE06-D3(BJ)": -3.21, "rev-vdW-DF2": -2.84, "RPBE": -2.23, "ωB97M-V": -3.08}, {"member": "SiCl₃CH₃(g) → SiCl₂CH₃* + Cl*", "r²SCAN+rVV10": -3.23, "HSE06-D3(BJ)": -3.58, "rev-vdW-DF2": -3.08, "RPBE": -1.79, "ωB97M-V": -3.49}, {"member": "SiCl₄(g) → SiCl₃* + Cl*", "r²SCAN+rVV10": -3.34, "HSE06-D3(BJ)": -3.7, "rev-vdW-DF2": -3.19, "RPBE": -1.92, "ωB97M-V": -3.6}, {"member": "SiF₄(g) → SiF₃* + F*", "r²SCAN+rVV10": -3.53, "HSE06-D3(BJ)": -3.61, "rev-vdW-DF2": -3.29, "RPBE": -2.53, "ωB97M-V": -3.65}, {"member": "SiHCl₃(g) → SiCl₃* + H*", "r²SCAN+rVV10": -3.21, "HSE06-D3(BJ)": -3.5, "rev-vdW-DF2": -3.05, "RPBE": -2.04, "ωB97M-V": -3.42}, {"member": "SiHCl₃(g) → SiHCl₂* + Cl*", "r²SCAN+rVV10": -3.38, "HSE06-D3(BJ)": -3.7, "rev-vdW-DF2": -3.21, "RPBE": -2.07, "ωB97M-V": -3.62}, {"member": "SiH₂Cl₂(g) → SiHCl₂* + H*", "r²SCAN+rVV10": -3.3, "HSE06-D3(BJ)": -3.56, "rev-vdW-DF2": -3.13, "RPBE": -2.26, "ωB97M-V": -3.48}, {"member": "SiH₂Cl₂(g) → SiH₂Cl* + Cl*", "r²SCAN+rVV10": -3.37, "HSE06-D3(BJ)": -3.65, "rev-vdW-DF2": -3.19, "RPBE": -2.16, "ωB97M-V": -3.58}, {"member": "SiH₃CH₃(g) → SiH₂CH₃* + H*", "r²SCAN+rVV10": -3.16, "HSE06-D3(BJ)": -3.36, "rev-vdW-DF2": -2.99, "RPBE": -2.24, "ωB97M-V": -3.33}, {"member": "SiH₃Cl(g) → SiH₃* + Cl*", "r²SCAN+rVV10": -3.33, "HSE06-D3(BJ)": -3.57, "rev-vdW-DF2": -3.15, "RPBE": -2.23, "ωB97M-V": -3.52}, {"member": "SiH₄(g) → SiH₃* + H*", "r²SCAN+rVV10": -3.11, "HSE06-D3(BJ)": -3.3, "rev-vdW-DF2": -2.94, "RPBE": -2.31, "ωB97M-V": -3.26}, {"member": "Si₂H₆(g) → SiH₃* + SiH₃*", "note": "Its own record lists a doubt. Its reaction energy is for the product in which SiH₃ goes to the Si atom and SiH₃ to the C atom, and its other values are for a path on which SiH₃ goes to the C atom and SiH₃ to the Si atom.", "r²SCAN+rVV10": -3.0, "HSE06-D3(BJ)": -3.33, "rev-vdW-DF2": -2.87, "RPBE": -1.82, "ωB97M-V": -3.22}], "agreement": {"margin": 0.03, "all methods but RPBE and ωB97M-V on a cluster": {"on_each_member's_sign": {"agree": 20, "disagree": 0}, "on_each_pair's_order": {"agree": 153, "disagree": 14, "too_close_to_tell": 23}}, "all methods": {"on_each_member's_sign": {"agree": 20, "disagree": 0}, "on_each_pair's_order": {"agree": 107, "disagree": 60, "too_close_to_tell": 23}}, "HSE06-D3(BJ) against r²SCAN+rVV10": {"on_each_member's_sign": {"agree": 20, "disagree": 0}, "on_each_pair's_order": {"agree": 154, "disagree": 11, "too_close_to_tell": 25}, "mean_difference": -0.201, "mean_absolute_difference_as_percent_of_the_mean_size": 6.4, "mean_absolute_difference_in_changes_between_members_as_percent_of_their_mean_size": 32.1}, "rev-vdW-DF2 against r²SCAN+rVV10": {"on_each_member's_sign": {"agree": 20, "disagree": 0}, "on_each_pair's_order": {"agree": 169, "disagree": 0, "too_close_to_tell": 21}, "mean_difference": 0.173, "mean_absolute_difference_as_percent_of_the_mean_size": 5.3, "mean_absolute_difference_in_changes_between_members_as_percent_of_their_mean_size": 10.2}, "ωB97M-V against r²SCAN+rVV10": {"on_each_member's_sign": {"agree": 19, "disagree": 0}, "on_each_pair's_order": {"agree": 142, "disagree": 5, "too_close_to_tell": 24}, "mean_difference": -0.173, "mean_absolute_difference_as_percent_of_the_mean_size": 5.4, "mean_absolute_difference_in_changes_between_members_as_percent_of_their_mean_size": 20.3}, "RPBE against r²SCAN+rVV10": {"on_each_member's_sign": {"agree": 20, "disagree": 0}, "on_each_pair's_order": {"agree": 127, "disagree": 37, "too_close_to_tell": 26}, "mean_difference": 1.05, "mean_absolute_difference_as_percent_of_the_mean_size": 32.5, "mean_absolute_difference_in_changes_between_members_as_percent_of_their_mean_size": 69.5}}}]}